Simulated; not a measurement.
{"formula": "CsSrPuCl6", "space_group": "P-31c", "property": "magnetic ground state among collinear orders", "method": {"name": "r²SCAN+U (U = 1 eV on Pu)", "program": "dft", "known_error": "Our tests don't give its error for the magnetic order of a compound of Np or Pu, and it can choose the wrong order, or give one to a crystal that really has none."}, "notes": ["The moments are spins alone, and a site's is that within a sphere whose radius is about 0.4 of its atom's shortest bond.", "The values with spin–orbit coupling rest on a further run, with no atom moved and the spins started along c. All the others leave it out. A small change in an actinide's spin doesn't show that the coupling matters little.", "The moments on plutonium are the spins alone, without the orbital moment, which opposes the spin and is usually as large or larger. The real moments on plutonium, and their order, may be quite different, or they may vanish. With five 5f electrons plutonium's real moment is about 1 μB at most, and with six it is zero, so a larger spin here doesn't mean a larger real moment.", "This is the lowest state found from nine collinear starts.", "With spin–orbit coupling a gap in r²SCAN+U is usually too narrow, so it needn't be nearer the real one than the gap without."], "caution": "Some of these results are doubtful; see the notes after them.", "values": {"magnetic_order": "ferromagnetic", "kind_of_order_is_decided_in_this_method": false, "net_moment_μB_per_formula_unit": 5.0, "magnetisation_T": 0.16, "site_moments_μB": {"Pu": 4.72}, "with_spin_orbit": {"sizes_of_spin_moments_μB": {"Pu": 4.56}, "net_spin_moment_μB_per_formula_unit": 4.86}, "without_it_on_the_same_k_points": {"sizes_of_spin_moments_μB": {"Pu": 4.72}, "net_spin_moment_μB_per_formula_unit": 5.0}}, "structure": {"cell": {"a": 7.485, "c": 14.653}, "sites": [["Cs", "2b", 0, 0, 0], ["Sr", "2c", "1/3", "2/3", 0.25], ["Pu", "2d", "2/3", "1/3", 0.25], ["Cl", "12i", 0.0155, 0.3827, 0.6444]], "relaxed_in": "r²SCAN+U (U = 1 eV on Pu)", "starting_structure": "a calculated one from the Alexandria database"}, "ground_state": {"method": "r²SCAN+U", "program": "dft", "energy_above_hull_meV_per_atom": 27}, "notes_on_the_results": {"notes": ["The magnetic order is undecided, since the lowest states are too close to rank with confidence. One of them has opposed spins and no net moment, and the values are for another. The spins lie 7.5 Å or more apart and hardly couple, so they would be paramagnetic at all but the lowest temperatures.", "An order of the f orbitals strains the crystal by up to 0.3% and shifts atoms by up to 0.04 Å, which is averaged out in the structure that is given.", "The electrons with a U may settle in several states, and this is the lowest that a search found in this cell. The orbitals with a U have less symmetry than the starting structure, and the atoms were free to follow. A run that starts from free atoms' orbitals, with high parallel spins, ends instead in a metal. That lies 58 meV per atom above the lowest state that a search of the orbitals finds, with both on a starting guess that a learned potential had relaxed and DFT hadn't."]}}